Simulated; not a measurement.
{"conductor": "Mo (bcc)", "boundary": "Σ79 (10 7 3)[-111] symmetric tilt boundary", "disorientation_deg": 34.0, "series": ["The resistance of grain boundaries in Mo (bcc): symmetric tilt about [-111]", "The resistance of the Σ79 (10 7 3)[-111] symmetric tilt boundary in cubic conductors"], "method": "Landauer transmission at zero bias between two semi-infinite perfect crystals, from plane-wave PAW DFT in our DFT code, in r²SCAN, PBEsol and LAK (the meta-GGA of Lebeda, Aschebrock and Kümmel), all on one structure. The junction's potential comes from a slab of 218 atoms, with about 15 Å or more of each crystal, k-points that span 38 Å or more, a Gaussian smearing of 0.1 eV and no search for lower electronic states. Each crystal's potential comes from a bulk run of its own. The plane waves fade out smoothly around 450 eV in r²SCAN, 300 eV in PBEsol and 570 eV in LAK. The conductance per area, G, is averaged over the electrons' energies at 300 K, with the atoms at rest, and is summed over 497 inequivalent k-points in r²SCAN, which the program refined. With G₁ and G₂ the perfect crystals' ballistic conductances, the specific resistance is 1/G − (1/G₁ + 1/G₂)/2, a formula that takes the arriving electrons' directions to be randomised. 1 fΩ m² is 10⁻¹⁵ Ω m². In r²SCAN, PBEsol and LAK we left out the program's second self-consistent run, at 300 K and on refined k-points.", "structure_found_by": "The clean boundary is flat, ordered and at 0 K. 1,276 trials on interatomic potentials, ranked by the learned potential PET-MAD, proposed its forms. r²SCAN relaxed the best in a periodic bicrystal, whose boundaries are about 19 Å apart, and this is the lowest that ended soundly, or the simplest that ties with it. It was then set between two perfect crystals at r²SCAN's lattice, which were held at the offset of that bicrystal's grains, and r²SCAN relaxed the 25 Å between them again, in a slab with about 7 Å or more of each.", "tests": "On 15 ordered grain boundaries in 11 conductors, 25 Å of each crystal in the slab changed the resistance by at most 0.5%. Relaxing a region about 10 Å thicker around each of those boundaries changed its resistance by at most 2%. As a second code, SIESTA with TBtrans repeated 200 of our smaller ordered boundaries in PBEsol, on the same structures and by the same formula. Of those, 95 had a guest, and 183 were drawn at random. It gave no result on 2 more. Our DFT code's whole resistance differed from SIESTA's by a median 1.3%, and by at most 20%.", "lab_check": "This method missed its lab check. As a share of what measured polycrystals show for each boundary crossed, which is itself uncertain by up to twofold, the median resistance of clean coincidence boundaries was about 90% in Al, 20% in Cu and 20% in Ni. Against less certain measurements it was about 50% in Au and 80% in Mo. Aluminium's coherent twin resisted 9 times as much as in its one measurement, in each of two programs. Earlier studies by this method missed too, as real boundaries in bulk metals resisted more than the calculated ones.", "doubts": ["Some of these results are doubtful; see the notes after them."], "results": {"r²SCAN": {"specific_resistance_fOhm_m2": 0.78, "conductance_per_fOhm_m2": 0.6163, "perfect_crystal's_ballistic_conductance_per_fOhm_m2": 1.19, "percent_of_channels_reflected": 48.1, "program's_estimate_of_the_k_sum's_error_in_the_conductance_percent": 0.9}, "PBEsol": {"specific_resistance_fOhm_m2": 0.752, "conductance_per_fOhm_m2": 0.6392, "perfect_crystal's_ballistic_conductance_per_fOhm_m2": 1.23, "percent_of_channels_reflected": 48.0, "program's_estimate_of_the_k_sum's_error_in_the_conductance_percent": 0.9}, "LAK": {"specific_resistance_fOhm_m2": 0.819, "conductance_per_fOhm_m2": 0.5899, "perfect_crystal's_ballistic_conductance_per_fOhm_m2": 1.14, "percent_of_channels_reflected": 48.3, "program's_estimate_of_the_k_sum's_error_in_the_conductance_percent": 0.9}}, "range_across_methods_as_percent_of_their_mean": 8.6, "resistivity_that_one_such_boundary_across_a_line_every_10_nm_would_add_uOhm_cm": {"r²SCAN": 7.8, "PBEsol": 7.52, "LAK": 8.19}, "copper_calculated_likewise": {"boundary": "Σ5 (210)[001] symmetric tilt boundary", "specific_resistance_fOhm_m2": {"r²SCAN": 0.142, "PBEsol": 0.14, "LAK": 0.146}, "this_boundary's_over_that": {"r²SCAN": 5.5, "PBEsol": 5.4, "LAK": 5.6}}, "the_boundary": {"about": "In r²SCAN, for the clean boundary in the periodic bicrystal. A bond joins atoms within 3.8 Å. An atom is disturbed if its neighbours lie, as a root mean square, over a tenth of the shortest bond from their places in either grain.", "lattice_constants_A": [3.151, 3.151, 3.151], "energy_J_m2": 2.104, "excess_volume_A3_per_A2": 0.26, "repeat's_area_A2": 62.4, "the_boundary's_plane_is": "a glide plane", "disturbed_atoms_per_nm2": 28.8, "net_bonds_missing_per_nm2": 6.4, "shortest_distances_A": {"bicrystal": {"Mo–Mo": 2.42}, "bulk": {"Mo–Mo": 2.73}}}, "its_electrons": {"method": "r²SCAN", "percent_reflected_at_0.15_eV_below_the_Fermi_level_at_it_and_0.15_eV_above": [48, 48, 48], "least_and_most_Bader_charge_e": {"between_the_crystals": {"Mo": [-0.16, 0.11]}, "in_the_lower_crystal": {"Mo": 0.01}}}, "structure": {"repeat_in_the_plane_A": [[2.7287, 0.0, 0.0], [-0.9096, 22.8657, 0.0]], "lower_crystal": {"fills_the_heights_below_A": 6.145, "vectors_A": [[2.7287, 0.0, 0.0], [-0.9096, 22.8657, 0.0], [0.9096, -6.8018, 0.2507]], "atoms_A": [["Mo", -0.227, 5.716, 9.278]]}, "atoms_between_A": [["Mo", -0.222, 18.736, 6.274], ["Mo", 0.688, 11.934, 6.526], ["Mo", 1.581, 5.136, 6.774], ["Mo", 1.591, 21.197, 7.014], ["Mo", -0.228, 14.395, 7.269], ["Mo", 0.673, 7.59, 7.526], ["Mo", 1.585, 0.792, 7.768], ["Mo", 1.59, 16.849, 8.023], ["Mo", -0.229, 10.044, 8.275], ["Mo", 0.668, 3.257, 8.522], ["Mo", 0.679, 19.31, 8.769], ["Mo", 1.588, 12.508, 9.024], ["Mo", -0.243, 5.714, 9.289], ["Mo", -0.231, 21.774, 9.512], ["Mo", 0.681, 14.973, 9.777], ["Mo", 1.587, 8.169, 10.044], ["Mo", 2.489, 1.378, 10.27], ["Mo", -0.228, 17.431, 10.529], ["Mo", 0.69, 10.628, 10.776], ["Mo", 1.575, 3.842, 11.039], ["Mo", 1.591, 19.887, 11.27], ["Mo", -0.224, 13.096, 11.527], ["Mo", 0.667, 6.287, 11.808], ["Mo", 0.68, 22.353, 12.003], ["Mo", 1.588, 15.566, 12.295], ["Mo", -0.238, 8.736, 12.562], ["Mo", 0.666, 1.967, 12.777], ["Mo", 0.692, 18.007, 13.04], ["Mo", 1.609, 11.199, 13.259], ["Mo", 2.483, 4.425, 13.568], ["Mo", -0.218, 20.455, 13.77], ["Mo", 0.692, 13.694, 14.019], ["Mo", 1.585, 6.855, 14.33], ["Mo", 2.484, 0.066, 14.459], ["Mo", -0.229, 16.174, 14.854], ["Mo", 0.673, 9.317, 15.092], ["Mo", 1.569, 2.562, 15.288], ["Mo", 1.634, 18.566, 15.544], ["Mo", -0.194, 11.767, 15.679], ["Mo", 0.713, 4.973, 16.148], ["Mo", 0.699, 21.043, 16.259], ["Mo", 1.591, 14.334, 16.504], ["Mo", 2.396, 7.387, 16.8], ["Mo", 0.56, 0.581, 16.842], ["Mo", 0.727, 16.72, 17.533], ["Mo", 1.589, 9.915, 17.643], ["Mo", -0.093, 3.221, 17.88], ["Mo", -0.076, 19.256, 17.936], ["Mo", 0.786, 12.41, 17.983], ["Mo", 1.241, 0.977, 19.131], ["Mo", 0.379, 7.824, 19.178], ["Mo", -0.548, 14.654, 19.234], ["Mo", 1.135, 21.348, 19.471], ["Mo", 1.182, 5.287, 19.581], ["Mo", 0.105, 12.014, 20.272], ["Mo", 1.941, 18.82, 20.314], ["Mo", 2.046, 2.901, 20.61], ["Mo", 1.153, 9.61, 20.855], ["Mo", 0.258, 16.406, 20.966], ["Mo", 0.261, 0.334, 21.435], ["Mo", 2.089, 7.133, 21.57], ["Mo", 1.114, 13.995, 21.826], ["Mo", 0.218, 20.75, 22.022], ["Mo", 0.226, 4.741, 22.26], ["Mo", 2.03, 11.499, 22.655], ["Mo", 1.13, 18.288, 22.784], ["Mo", 1.147, 2.261, 23.095], ["Mo", 0.237, 9.022, 23.344], ["Mo", 2.028, 15.857, 23.546], ["Mo", 1.154, 22.632, 23.855], ["Mo", 1.147, 6.574, 24.074], ["Mo", 0.211, 13.4, 24.336], ["Mo", -0.692, 20.169, 24.552], ["Mo", 2.043, 4.133, 24.819], ["Mo", 1.135, 10.92, 25.111], ["Mo", 0.212, 17.72, 25.306], ["Mo", 0.231, 1.663, 25.587], ["Mo", 2.046, 8.454, 25.844], ["Mo", 1.12, 15.275, 26.075], ["Mo", 0.235, 22.061, 26.338], ["Mo", 0.226, 5.998, 26.585], ["Mo", 2.035, 12.811, 26.844], ["Mo", 1.132, 19.602, 27.07], ["Mo", 1.135, 3.54, 27.337], ["Mo", 0.223, 10.341, 27.602], ["Mo", -0.698, 17.146, 27.825], ["Mo", 2.043, 1.075, 28.09], ["Mo", 1.134, 7.877, 28.345], ["Mo", 0.214, 14.69, 28.592], ["Mo", -0.684, 21.477, 28.839], ["Mo", 2.044, 5.416, 29.091], ["Mo", 1.13, 12.225, 29.346], ["Mo", 0.219, 19.023, 29.588], ["Mo", 0.227, 2.963, 29.845], ["Mo", 2.046, 9.764, 30.1], ["Mo", 1.126, 16.569, 30.34], ["Mo", 1.142, 0.502, 30.588], ["Mo", 0.233, 7.303, 30.84]], "upper_crystal": {"fills_the_heights_above_A": 30.969, "vectors_A": [[-2.7287, 0.0, 0.0], [0.9096, -22.8657, 0.0], [-0.9096, 6.8018, 0.2507]], "atoms_A": [["Mo", -0.682, 17.149, 27.835]]}}, "notes_on_the_results": {"doubts": ["In the transmission's longer slab r²SCAN leaves a force of 0.11 eV/Å on a relaxed atom."]}, "run_times": ["r²SCAN relaxation between two leads, in our DFT code (154 atoms): 31 s on one H100.", "r²SCAN transmission in our DFT code (218 atoms): 307 s on one H100.", "PBEsol transmission in our DFT code (218 atoms): 263 s on one H100.", "LAK transmission in our DFT code (218 atoms): 365 s on one H100."]}